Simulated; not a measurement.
{"formula": "Ba2NiWO6", "space_group": "Fm-3m", "property": "sound speeds, the Debye temperature, and rough estimates of the thermal conductivity", "method": {"name": "Christoffel's equation for sound, starting from the crystal as relaxed in r²SCAN+U (U = 2.4 eV on Ni and 3 eV on W)", "program": "dft", "run_in": "r²SCAN+U", "by_quantity": ["Debye temperature, longitudinal speed of sound, transverse speed of sound: r²SCAN+U, from the elastic constants"], "in_general": "The elastic constants, from strained cells in the ground state's own method, give the speeds and the Debye temperature. Cahill's model gives the conductivity of a glass, and Slack's formula a rough one for the crystal, with no scattering calculated and the anharmonicity guessed from Poisson's ratio. In our test on 51 measured crystals, with r²SCAN's elastic constants, Slack's was typically off by a factor of 2.6, either way. The ground state's own program gives the stresses. Our own scripts fit the elastic constants to them, and apply the published formulas."}, "values": {"longitudinal_sound_speed_of_a_polycrystal_in_km/s": 5.66, "shear_sound_speed_of_a_polycrystal_in_km/s": 3.16, "Debye_mean_of_the_sound_speeds_in_km/s": 3.5, "highest_sound_speed_in_any_direction_in_km/s": 5.91, "lowest_sound_speed_in_any_direction_in_km/s": 2.73, "acoustic_impedance_of_a_polycrystal_in_MRayl": 43.6, "Debye_temperature_from_the_elastic_constants_in_K": 441, "least_lattice_thermal_conductivity_at_300_K_by_Cahill's_model_in_W/(m_K)": 1.04, "lattice_thermal_conductivity_at_300_K_by_Slack's_formula_in_W/(m_K)": 10.6}, "structure": {"cell": {"a": 8.087}, "sites": [["Ba", "8c", 0.25, 0.25, 0.25], ["Ni", "4a", 0, 0, 0], ["W", "4b", 0.5, 0.5, 0.5], ["O", "24e", 0.2615, 0, 0]], "relaxed_in": "r²SCAN+U (U = 2.4 eV on Ni and 3 eV on W)", "starting_structure": "a measured one from the Crystallography Open Database"}, "notes_on_the_results": {"notes": ["Sound, from the elastic constants by the DFT code's r²SCAN+U: in a polycrystal 5.66 km/s lengthwise and 3.16 in shear, from a bulk modulus of 145 GPa, a shear modulus of 76.7 GPa and a density of 7.70 g/cm³. Its acoustic impedance is 43.6 MRayl.", "The three waves' speeds in km/s are 5.36, 3.48 and 3.48 along a. Over all directions they range from 2.73 to 5.91.", "Debye temperature: 441 K, from a mean speed of 3.50 km/s, which is over the single crystal's directions and weights the slowest waves most.", "Cahill's model gives 1.04 W/(m K) at 300 K for the conductivity that its lattice would have as a glass, which is roughly the least that it could have.", "Slack's formula gives 11 W/(m K) at 300 K, for 10 atoms in the primitive cell and a Grüneisen parameter of 1.63, which is only guessed from Poisson's ratio, 0.27. No scattering of phonons was calculated."]}, "run_times": {"this_calculation": ["r²SCAN+U relaxation in a fixed cell for the elastic constants, 5 runs (20 atoms, 64 k-points, spin-polarised): from 12 s (2 steps) to 24 s (4 steps) on 16 vCPUs (AMD EPYC), summing to 98 s."]}}